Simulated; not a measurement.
{"material": "amorphous SiO₂/largely crystalline HfO₂ with an oxide layer of Be", "family": "dipole layers between amorphous silica and largely crystalline hafnia", "design": {"dopant": "Be", "codopant": null, "share": 50}, "added_cations_1e14_per_cm2": {"Be": 7.26}, "method": "Learned potentials made this structure. NEP89 quenched the two films, and PET-MAD relaxed them, and then, with every mass set to 25 u, melted the middle of the stack at 5000 K, held it at 3200 K for 4.5 ps, cooled it to 1400 K in 9 ps and then to 100 K, and relaxed it. r²SCAN at 500 eV (PAW, Γ point, dipole correction) then relaxed it for up to 12 steps, towards 0.12 eV/Å. Atoms tagged 0 stayed where the potentials put them, and those tagged 2 moved as one body. The undoped stacks' and crystalline oxides' values were calculated beforehand in the DFT code, with the same PAW files. A threshold shift is the vacuum step of a blank, which is the same stack with a layer of HfO₂, less this stack's.", "check_against_measurements": "This method missed its check: for six elements, differences between mean shifts were 0.32 V off, where 0.25 was allowed and predicting no change gives 0.44. That supports a large change's direction, and not its size. The other quantities are unchecked. No measured shift was compared for Be.", "limits": "There is no silicon channel, gate metal or fixed charge, and the layer was put at the interface by hand. The potentials have no explicit long-range electrostatics. PET-MAD's energies favour large dipoles more than r²SCAN's do, so it probably exaggerates differences between layers. The slab's free faces can set its gap. The melt's height is fixed by an assumed volume for each oxide, which the added thickness mostly repeats.", "note": "This is one small glass. Its step scatters from glass to glass by 0.6 to 1.2 V, depending on the layer, so only the mean of many is a prediction. A state's shares are as the DFT code divides it among the atoms, and another division would give other shares.", "zero_of_the_shifts": "The blank only adds HfO₂ to HfO₂, which should shift nothing, yet its vacuum step lies 0.26 ± 0.05 V from that of the stack with no layer, for an unknown cause. So the zero of these shifts is unsure by about that much, and those from the blank were mostly more negative than the measured ones.", "threshold_shift_of_all_cells_V": {"mean": 0.151, "standard_error": 0.078, "cells": 127, "mean_from_the_stack_with_no_layer": 0.411}, "r2SCAN": {"vacuum_step_hafnia_less_silica_eV": -1.704, "slab_gap_eV": 4.173, "highest_filled_state_shares": {"O": 0.95, "Si": 0.03, "Hf": 0.0, "Be": 0.01}, "lowest_empty_state_shares": {"O": 0.42, "Si": 0.0, "Hf": 0.57, "Be": 0.02}, "threshold_shift_V": 0.82, "largest_force_left_eV_per_angstrom": 0.119, "dopants": {"Be": {"effective_coordination_number": 3.23, "oxygen_bond_angstrom": 1.584, "share_of_its_oxygens_on_Si": 0.42, "share_of_its_oxygens_on_Hf": 0.58}}, "Si_O_Si_bridges": 40, "oxygens_on_one_Si": 16, "O_O_bonds": 0}, "structure_from_the_learned_potentials": {"cell_angstrom": [10.5, 10.5, 27.0], "elements": "O Si O O O O Si O O O Si O O Si O O Si Si Si O O Si O O O Si Si O Si O O O Si O O Si Si O O Si O Si O Si O O O O Si Si O O Si O O Si O O Si O O O O O O O Si O O O Si O O O Hf O O O O O Hf O O Hf O O Hf O O O Hf O O O Hf O O O Hf O Hf O O O O O O O O O O O Hf O O Hf Hf Hf O O Hf O O Hf Hf Hf Hf Hf Hf Hf O O O Hf Hf Hf O O O O O O Hf O Be O O Be O Be O Be Be Be O O Be O O Be", "tags": "0100100010110011011101001011001101001001100010000001001000010111011011111122122211121122122121122121112221121222221121222221212221111111211112121111111111111111", "positions_angstrom": [[7.891, 5.193, 6.157], [9.233, 2.11, 10.479], [6.822, 0.282, 7.887], [1.609, 0.13, 7.838], [9.18, 0.559, 14.743], [0.536, 1.276, 5.716], [8.693, 3.921, 6.822], [8.406, 7.182, 7.859], [2.184, 1.183, 9.922], [0.491, 7.145, 7.751], [8.511, 4.788, 9.887], [7.862, 1.776, 9.666], [2.058, 3.404, 5.208], [9.74, 7.282, 8.797], [9.364, 6.184, 9.941], [6.948, 8.928, 9.841], [4.563, 2.6, 8.096], [1.331, 7.886, 10.633], [3.973, 8.196, 11.061], [6.953, 4.824, 10.201], [5.439, 8.671, 7.59], [7.19, 6.652, 13.266], [3.94, 5.146, 5.069], [1.858, 6.798, 5.478], [4.134, 5.154, 9.904], [4.308, 0.776, 5.767], [5.942, 3.848, 13.37], [8.669, 7.091, 13.533], [6.03, 9.64, 8.741], [7.02, 7.79, 5.684], [7.595, 9.72, 12.27], [3.803, 0.976, 11.875], [7.302, 1.797, 8.153], [10.483, 8.377, 9.85], [4.41, 7.724, 5.323], [0.564, 7.515, 6.155], [6.75, 8.707, 11.427], [9.622, 7.086, 5.527], [4.414, 2.258, 5.019], [1.708, 4.247, 14.172], [9.267, 1.36, 11.881], [1.221, 1.483, 8.64], [6.127, 2.892, 8.194], [3.434, 6.524, 5.805], [4.958, 4.331, 12.108], [3.928, 3.719, 7.141], [5.436, 10.142, 5.41], [4.317, 1.161, 7.359], [8.194, 6.815, 6.278], [3.628, 3.622, 5.552], [8.135, 2.38, 6.869], [5.118, 9.022, 11.925], [0.884, 2.815, 6.137], [3.536, 6.479, 7.414], [10.292, 1.637, 9.325], [1.424, 10.497, 6.216], [8.848, 4.271, 8.382], [2.868, 0.084, 5.479], [5.616, 8.594, 5.974], [9.32, 3.702, 10.797], [0.703, 9.109, 5.897], [4.462, 7.658, 9.631], [2.555, 5.25, 13.183], [4.793, 10.39, 9.624], [10.112, 3.799, 6.048], [4.218, 2.475, 9.662], [3.539, 6.401, 9.066], [1.507, 2.741, 7.653], [5.156, 3.67, 14.817], [6.881, 7.133, 11.72], [3.769, 1.029, 10.266], [2.057, 6.69, 9.765], [2.911, 7.983, 14.269], [6.075, 7.505, 14.118], [10.242, 0.615, 20.452], [8.494, 9.998, 20.165], [1.528, 9.413, 16.396], [6.742, 9.676, 21.977], [8.493, 7.275, 19.973], [8.489, 2.025, 19.966], [3.925, 4.768, 16.756], [1.803, 2.745, 13.621], [6.469, 0.998, 18.288], [4.991, 8.529, 21.554], [1.511, 6.748, 16.31], [1.112, 7.516, 12.237], [1.49, 8.531, 21.558], [1.49, 4.752, 20.168], [6.828, 8.736, 18.0], [4.991, 10.0, 20.162], [8.49, 3.276, 21.552], [4.908, 6.349, 16.296], [8.492, 4.75, 20.165], [2.568, 8.99, 10.835], [5.164, 7.507, 17.877], [3.242, 1.984, 21.921], [3.246, 7.235, 21.93], [8.311, 8.79, 16.05], [6.741, 5.864, 20.456], [3.605, 0.98, 18.21], [1.362, 7.744, 17.998], [10.113, 8.705, 17.907], [4.989, 4.751, 20.166], [6.738, 7.236, 21.925], [6.74, 1.984, 21.919], [5.049, 9.196, 16.347], [9.668, 3.524, 17.249], [4.987, 7.276, 19.97], [6.797, 6.195, 18.326], [4.989, 2.025, 19.965], [10.237, 1.983, 21.924], [1.49, 10.0, 20.165], [3.24, 0.615, 20.45], [1.488, 7.278, 19.975], [3.323, 5.812, 18.335], [10.004, 9.826, 16.007], [8.492, 8.528, 21.556], [0.116, 5.087, 16.472], [3.24, 9.677, 21.978], [1.487, 2.027, 19.968], [4.99, 3.276, 21.551], [10.243, 9.675, 21.981], [10.238, 7.233, 21.934], [8.442, 7.404, 17.791], [10.24, 5.866, 20.459], [3.323, 10.166, 16.832], [1.489, 3.278, 21.554], [6.743, 0.613, 20.45], [3.24, 5.866, 20.458], [4.881, 8.981, 14.247], [10.353, 6.147, 18.336], [3.5, 0.238, 14.834], [6.35, 10.389, 14.569], [8.262, 2.297, 17.764], [2.428, 0.932, 13.281], [6.965, 10.281, 16.533], [6.74, 4.424, 21.979], [5.009, 3.132, 17.314], [9.114, 6.36, 16.103], [9.026, 0.572, 17.402], [3.718, 6.9, 12.018], [10.24, 4.423, 21.981], [7.912, 0.898, 13.268], [3.239, 4.424, 21.981], [5.807, 2.865, 15.971], [7.113, 2.062, 16.12], [0.232, 4.818, 14.472], [2.492, 6.946, 13.054], [6.721, 2.48, 13.049], [1.673, 7.94, 15.265], [0.161, 8.212, 14.656], [3.705, 5.284, 12.06], [0.635, 8.687, 13.211], [4.992, 1.876, 18.366], [3.284, 8.549, 18.083], [1.048, 10.135, 13.133], [5.501, 4.686, 10.565], [2.242, 4.233, 15.777], [6.982, 5.078, 13.513], [9.422, 7.177, 14.776]]}, "structure_after_r2SCAN": {"cell_angstrom": [10.5, 10.5, 27.0], "elements": "O Si O O O O Si O O O Si O O Si O O Si Si Si O O Si O O O Si Si O Si O O O Si O O Si Si O O Si O Si O Si O O O O Si Si O O Si O O Si O O Si O O O O O O O Si O O O Si O O O Hf O O O O O Hf O O Hf O O Hf O O O Hf O O O Hf O O O Hf O Hf O O O O O O O O O O O Hf O O Hf Hf Hf O O Hf O O Hf Hf Hf Hf Hf Hf Hf O O O Hf Hf Hf O O O O O O Hf O Be O O Be O Be O Be Be Be O O Be O O Be", "tags": "0100100010110011011101001011001101001001100010000001001000010111011011111122122211121122122121122121112221121222221121222221212221111111211112121111111111111111", "positions_angstrom": [[7.891, 5.193, 6.157], [9.251, 2.096, 10.456], [6.822, 0.282, 7.887], [1.609, 0.13, 7.838], [9.233, 0.492, 14.71], [0.536, 1.276, 5.716], [8.693, 3.921, 6.822], [8.406, 7.182, 7.859], [2.173, 1.161, 9.936], [0.491, 7.145, 7.751], [8.553, 4.77, 9.895], [7.861, 1.783, 9.67], [2.058, 3.404, 5.208], [9.74, 7.282, 8.797], [9.383, 6.179, 9.94], [6.991, 8.937, 9.809], [4.563, 2.6, 8.096], [1.405, 7.821, 10.603], [4.053, 8.127, 11.042], [7.016, 4.767, 10.263], [5.439, 8.671, 7.59], [7.335, 6.62, 13.197], [3.94, 5.146, 5.069], [1.858, 6.798, 5.478], [4.319, 5.044, 9.656], [4.308, 0.776, 5.767], [6.077, 3.833, 13.323], [8.809, 7.074, 13.48], [6.03, 9.64, 8.741], [7.02, 7.79, 5.684], [7.694, 9.675, 12.236], [3.848, 0.881, 11.848], [7.302, 1.797, 8.153], [10.545, 8.34, 9.854], [4.41, 7.724, 5.323], [0.564, 7.515, 6.155], [6.844, 8.67, 11.386], [9.622, 7.086, 5.527], [4.414, 2.258, 5.019], [1.8, 4.192, 14.215], [9.325, 1.338, 11.854], [1.221, 1.483, 8.64], [6.127, 2.892, 8.194], [3.434, 6.524, 5.805], [5.027, 4.337, 12.122], [3.928, 3.719, 7.141], [5.436, 10.142, 5.41], [4.317, 1.161, 7.359], [8.194, 6.815, 6.278], [3.628, 3.622, 5.552], [8.135, 2.38, 6.869], [5.21, 8.956, 11.895], [0.884, 2.815, 6.137], [3.536, 6.479, 7.414], [10.278, 1.604, 9.288], [1.424, 10.497, 6.216], [8.848, 4.271, 8.382], [2.868, 0.084, 5.479], [5.616, 8.594, 5.974], [9.392, 3.68, 10.773], [0.703, 9.109, 5.897], [4.556, 7.569, 9.638], [2.672, 5.277, 13.346], [4.782, 10.33, 9.614], [10.112, 3.799, 6.048], [4.228, 2.415, 9.66], [3.627, 6.33, 9.033], [1.507, 2.741, 7.653], [5.315, 3.672, 14.793], [7.014, 7.102, 11.659], [3.763, 0.974, 10.241], [2.15, 6.616, 9.769], [3.025, 7.998, 14.224], [6.208, 7.463, 14.041], [10.441, 0.559, 20.367], [8.693, 9.942, 20.08], [1.688, 9.382, 16.336], [6.941, 9.62, 21.892], [8.692, 7.219, 19.888], [8.688, 1.969, 19.88], [4.114, 4.701, 16.655], [1.949, 2.722, 13.602], [6.659, 0.942, 18.202], [5.19, 8.473, 21.469], [1.681, 6.721, 16.249], [1.183, 7.485, 12.217], [1.69, 8.475, 21.472], [1.689, 4.696, 20.082], [6.973, 8.686, 17.918], [5.19, 9.943, 20.077], [8.69, 3.22, 21.466], [5.059, 6.304, 16.184], [8.691, 4.694, 20.08], [2.65, 8.921, 10.813], [5.311, 7.436, 17.782], [3.441, 1.928, 21.836], [3.445, 7.179, 21.845], [8.465, 8.753, 15.984], [6.94, 5.808, 20.371], [3.802, 0.932, 18.123], [1.523, 7.724, 17.927], [10.266, 8.668, 17.829], [5.188, 4.695, 20.081], [6.937, 7.18, 21.84], [6.939, 1.928, 21.834], [5.202, 9.129, 16.267], [9.816, 3.504, 17.223], [5.186, 7.22, 19.885], [6.972, 6.14, 18.24], [5.188, 1.969, 19.88], [10.437, 1.926, 21.839], [1.69, 9.944, 20.079], [3.44, 0.559, 20.365], [1.687, 7.222, 19.89], [3.57, 5.752, 18.246], [10.161, 9.79, 15.934], [8.692, 8.472, 21.471], [0.258, 5.056, 16.456], [3.439, 9.621, 21.892], [1.687, 1.971, 19.882], [5.189, 3.22, 21.466], [10.442, 9.619, 21.896], [10.438, 7.177, 21.848], [8.587, 7.375, 17.722], [10.44, 5.81, 20.374], [3.498, 10.113, 16.762], [1.688, 3.222, 21.468], [6.942, 0.557, 20.364], [3.439, 5.81, 20.373], [5.0, 8.928, 14.166], [10.546, 6.113, 18.274], [3.622, 0.199, 14.771], [6.445, 10.357, 14.502], [8.434, 2.241, 17.694], [2.503, 0.884, 13.259], [7.122, 10.227, 16.435], [6.939, 4.368, 21.894], [5.21, 3.089, 17.265], [9.256, 6.32, 16.053], [9.258, 0.56, 17.339], [3.799, 6.845, 12.028], [10.439, 4.367, 21.896], [7.984, 0.861, 13.232], [3.438, 4.368, 21.896], [5.996, 2.84, 15.921], [7.285, 2.015, 16.03], [0.312, 4.728, 14.464], [2.564, 6.95, 13.069], [6.792, 2.446, 12.978], [1.795, 7.942, 15.232], [0.289, 8.153, 14.628], [3.866, 5.311, 12.334], [0.69, 8.654, 13.175], [5.187, 1.82, 18.287], [3.453, 8.507, 18.019], [1.095, 10.107, 13.153], [5.546, 4.651, 10.51], [2.343, 4.156, 15.806], [7.135, 5.044, 13.451], [9.549, 7.13, 14.736]]}, "run_times": ["melt and quench of 2 cells with the learned potential PET-MAD, 64 runs (160 atoms): 2,552 to 5,423 s each on 4 vCPUs (AMD EPYC, Intel Xeon).", "r²SCAN relaxation, 127 runs (160 atoms): 100 to 763 s each on 16 vCPUs (AMD EPYC, Intel Xeon).", "HSE06 single point, 4 runs (160 atoms): 381 to 795 s each on 16 vCPUs (AMD EPYC, Intel Xeon)."]}